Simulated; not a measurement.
{"formula": "Ru3Al2Si3", "space_group": "P-1", "property": "point defect", "of": {"defect": "Al vacancy", "site": ["Al", "2i", 0.4219, 0.6749, 0.0592]}, "method": {"name": "r²SCAN supercell at one k-point, searched from several starting structures in PBEsol, corrected for its size, and set against HSE06's band edges", "program": "VASP 6.6.1, with our DFT code for the band edges and the permittivity, and pydefect 0.10.1 for the correction"}, "notes": ["The remaining notes are on the crystal's structure and ground state.", "In an intermetallic compound, boride, carbide or silicide of a transition metal, the gap in r²SCAN can be too wide as well as too narrow."], "caution": "Some of these results are doubtful; see the notes after them.", "structure": {"cell": {"a": 4.756, "b": 6.635, "c": 7.817, "alpha": 102.7, "beta": 106.35, "gamma": 100.59}, "sites": [["Ru", "2i", 0.0399, 0.2886, 0.4217], ["Ru", "2i", 0.1372, 0.32, 0.0571], ["Ru", "2i", 0.3683, 0.0269, 0.2343], ["Al", "2i", 0.048, 0.643, 0.2681], ["Al", "2i", 0.4219, 0.6749, 0.0592], ["Si", "2i", 0.1891, 0.9771, 0.8884], ["Si", "2i", 0.2657, 0.0253, 0.5227], ["Si", "2i", 0.4589, 0.5848, 0.6484]], "relaxed_in": "r²SCAN", "starting_structure": "a guess, made by putting other elements into another crystal's structure, and relaxing or resizing it with learned potentials"}, "values": {"host_band_gap_eV": 0.6, "stable_charges": [0, -1, -2, -3], "transition_levels": [{"charges": "0/-1", "above_valence_band_eV": 0.0, "below_conduction_band_eV": 0.6, "kind": "shallow acceptor"}, {"charges": "-1/-2", "above_valence_band_eV": 0.01, "below_conduction_band_eV": 0.59, "kind": "shallow acceptor"}, {"charges": "-2/-3", "above_valence_band_eV": 0.02, "below_conduction_band_eV": 0.58, "kind": "shallow acceptor"}], "formation_energy_with_fermi_level_at_valence_band_top_eV": {"0": 1.94, "-1": 1.94, "-2": 1.95, "-3": 1.97}, "formation_energy_with_fermi_level_in_mid_gap_eV": 1.07, "growth_for_these_energies": {"favours_the_defect": "most", "chemical_potentials_from_elements_at_0_K_eV": {"Al": -0.76}, "in_equilibrium_with": ["solid Ru₂Si₃ from the Materials Project", "solid Ru₄AlSi₃ from our own calculations"]}, "opposite_growth": {"chemical_potentials_from_elements_at_0_K_eV": {"Al": -0.37}, "in_equilibrium_with": ["solid RuAl₂ from the Materials Project", "solid RuSi₂ from the Materials Project"], "adds_to_formation_energy_eV": 0.39}}, "ground_state": {"method": "r²SCAN", "program": "our DFT code", "energy_above_hull_meV_per_atom": 0, "magnetic_order": "none"}, "notes_on_the_results": {"notes": ["Charges from +1 to −3 were calculated, in a supercell of 80 atoms whose images lie 10.5 Å apart. There, at one mean-value k-point, away from Γ, VASP relaxed 20 defect structures with PBEsol, and then, with r²SCAN, the best at each charge that the defect held. A relaxation stops, often at its first step in the second functional, once it is predicted to gain under 4 meV more in the first or 8 meV in the second, and that gain is counted. One that runs out of steps may have up to 50 meV left. The size correction (after Kumagai and Oba) uses a static permittivity of 35 to 43 by axis, from our DFT code's perturbation theory with r²SCAN. That functional gives this crystal a direct gap of only 0.19 eV, so the permittivity is a rough one, from a coarse k-mesh that avoids the points of high symmetry. Of two sites it is on the one that is lowest at a charge of −3, by 0.13 eV in PBEsol. Its other charges were started only there, and on another site its levels may differ.", "Aligned by the mean electrostatic potential, HSE06's valence-band top lies 0.27 eV below r²SCAN's, and its conduction-band bottom 0.13 eV above r²SCAN's, whose gap is 0.21 eV with the supercell's settings. Unless it is said below, a deep level stays put while those edges move, so its depth changes by that edge's shift.", "The level (0/−1) is shallow: no deeper state of its hole was found by a search that began in PBEsol, and a hydrogen-like model with a calculated band mass of 0.22 free-electron masses binds it by under 0.01 eV. The level (−1/−2) is shallow: no deeper state of its hole was found by a search that began in PBEsol, and a hydrogen-like model with a calculated band mass of 0.22 free-electron masses binds it by under 0.01 eV. The level (−2/−3) is shallow: no deeper state of its hole was found by a search that began in PBEsol, and a hydrogen-like model with a calculated band mass of 0.22 free-electron masses binds it by roughly 0.017 eV.", "At a charge of −3, its 4 nearest Ru (at first 2.49 to 2.57 Å away) move about 0.05 Å outwards, its 2 nearest Si (at first 2.55 to 2.86 Å away) move about 0.15 Å inwards, and its 3 nearest Al (at first 2.62 to 2.94 Å away) move about 0.15 Å inwards.", "At a charge of −1 or above, the vacancy's holes can bond the anions around it in many ways. So further starting structures brought those anions together, or moved one towards the empty site. The most promising new structures, if any, were also relaxed in r²SCAN, and count where it finds them clearly lower. A still lower one isn't ruled out. This method can miss carriers that trap themselves on low-spin Co in its oxides, so it may miss one on Ru here, and a shallow level may in truth be deep."], "on_the_method": {"known_error": "This sort of defect wasn't checked systematically, but donors' levels deeper than 0.1 eV were 0.4 eV from measured ones on average, and anion vacancies' 0.6 eV; formation energies were 0.5 eV off for Schottky and Frenkel pairs, nearly all in halides, and a like calculation of neutral oxygen vacancies was 0.8 eV off."}}, "run_times": {"this_property": ["Our DFT code, r²SCAN single point (16 atoms, 45 k-points): 10 s on 4 vCPUs (AMD EPYC).", "Our DFT code, HSE06 single point with band energies, 2 runs (16 atoms, 72 k-points): 4.1 min (bands at 5 k-points) and 4.9 min (bands at 7 k-points) on 16 vCPUs (AMD EPYC).", "Our DFT code, r²SCAN single point with band energies (16 atoms, 96 k-points, bands at 4 k-points): 7 s on 16 vCPUs (AMD EPYC).", "Our DFT code, r²SCAN DFPT permittivity and Born charges with their ground state (16 atoms, 45 k-points): 2.4 min on 16 vCPUs (AMD EPYC).", "Our DFT code, r²SCAN DFPT Γ-point phonons with their ground state (16 atoms, 45 k-points): 44 s on 16 vCPUs (AMD EPYC).", "pydefect, finite-size charge corrections, 20 runs: 2 to 4 s each on 4 vCPUs, summing to 55 s.", "Its runs, timed or not, include those on the perfect crystal, and any on an element, but not those behind its hull of competing phases."]}}